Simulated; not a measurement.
{"formula": "Ag2BeSnS4", "space_group": "I-4", "property": "Seebeck coefficient against doping and temperature", "of": {"carriers": "holes"}, "method": {"name": "Boltzmann equation at a constant relaxation time, on r²SCAN's bands with spin–orbit coupling", "program": "The DFT code and BoltzTraP2 26.3.1"}, "notes": ["BoltzTraP2 interpolated the bands from 301 k-points that symmetry leaves distinct, and misses further points near the edges by about 2 meV.", "Each mass is that of one parabolic band with as many holes and the same conductivity or Seebeck coefficient.", "The values without an axis are for grains of all orientations side by side.", "While one sign of carrier conducts, the coefficient depends on how the relaxation time changes with energy, and not on its length. The second set of values has scattering in proportion to the density of states, which in doped crystals missed measurements by more, nearly always falling short, and sometimes had the wrong sign.", "Doping only moves the Fermi level in the static crystal's bands, which is crude at 10²¹ per cm³. Phonon drag and polarons are left out, and whether the crystal can be so doped or so heated isn't calculated.", "The remaining notes are on the crystal's structure and ground state.", "r²SCAN puts Cu's and Ag's filled d levels too high, so such a compound's gap is typically 0.6 to 1.1 eV too narrow, and can close."], "caution": "Some of these results are doubtful; see the notes after them.", "structure": {"cell": {"a": 5.734, "c": 10.32}, "sites": [["Ag", "2a", 0, 0, 0], ["Ag", "2c", 0, 0.5, 0.25], ["Be", "2b", 0, 0, 0.5], ["Sn", "2d", 0, 0.5, 0.75], ["S", "8g", 0.2079, 0.2273, 0.6133]], "relaxed_in": "r²SCAN", "starting_structure": "a calculated one from the Alexandria database"}, "values": {"net_doping_per_cm3": [1e+18, 1e+19, 1e+20, 1e+21], "seebeck_coefficient_microvolt_per_K": {"300 K": [679, 482, 296, 135], "600 K": [774, 575, 378, 185], "900 K": [800, 606, 408, 209]}, "seebeck_coefficient_with_scattering_by_density_of_states_microvolt_per_K": {"300 K": [519, 324, 150, 69], "600 K": [686, 488, 296, 144], "900 K": [509, 561, 368, 188]}, "seebeck_coefficient_by_axis_microvolt_per_K": {"a": {"300 K": [700, 502, 311, 140], "600 K": [781, 582, 384, 189], "900 K": [805, 610, 412, 212]}, "c": {"300 K": [638, 442, 263, 120], "600 K": [754, 556, 359, 172], "900 K": [786, 593, 395, 199]}}, "conductivity_over_relaxation_time_1e18_per_ohm_m_s": {"300 K": [0.021, 0.21, 2.0, 17], "600 K": [0.015, 0.15, 1.5, 14], "900 K": [0.012, 0.12, 1.2, 12]}, "conductivity_over_relaxation_time_by_axis_1e18_per_ohm_m_s": {"a": {"300 K": [0.021, 0.21, 2.1, 19], "600 K": [0.017, 0.17, 1.7, 16], "900 K": [0.014, 0.14, 1.4, 13]}, "c": {"300 K": [0.021, 0.21, 1.9, 13], "600 K": [0.012, 0.12, 1.2, 10], "900 K": [0.0092, 0.091, 0.9, 8.2]}}, "undoped_seebeck_coefficient_microvolt_per_K": {"900 K": -579}, "undoped_seebeck_coefficient_with_scattering_by_density_of_states_microvolt_per_K": {"900 K": -735}, "undoped_seebeck_coefficient_by_axis_microvolt_per_K": {"a": {"900 K": -549}, "c": {"900 K": -639}}, "undoped_conductivity_over_relaxation_time_1e18_per_ohm_m_s": {"900 K": 0.0018}, "undoped_conductivity_over_relaxation_time_by_axis_1e18_per_ohm_m_s": {"a": {"900 K": 0.0018}, "c": {"900 K": 0.0018}}, "undoped_carriers_of_each_sign_per_cm3": {"900 K": 1.7e+16}, "fermi_level_below_the_valence_band_top_eV": {"300 K": [-0.12, -0.06, 0.0, 0.08], "600 K": [-0.33, -0.21, -0.09, 0.05], "900 K": [-0.55, -0.37, -0.19, 0.0]}, "conductivity_mass_in_electron_masses": {"300 K": [1.4, 1.4, 1.4, 1.7], "600 K": [1.9, 1.9, 1.9, 2.0], "900 K": [2.3, 2.3, 2.3, 2.4]}, "seebeck_mass_in_electron_masses": {"300 K": [4.2, 4.3, 4.6, 5.3], "600 K": [4.4, 4.4, 4.4, 4.2], "900 K": [3.7, 3.7, 3.7, 3.5]}, "highest_power_factor_over_relaxation_time_1e10_W_per_m_K2_s": {"300 K": 31, "600 K": 47, "900 K": 51}, "doping_at_that_power_factor_per_cm3": {"300 K": 8e+20, "600 K": 1e+21, "900 K": 1e+21}, "seebeck_coefficient_at_that_power_factor_microvolt_per_K": {"300 K": 153, "600 K": 185, "900 K": 209}, "gap_of_these_bands_eV": 1.4}, "ground_state": {"method": "r²SCAN", "program": "dft", "energy_above_hull_meV_per_atom": 2, "magnetic_order": "none"}, "notes_on_the_results": {"notes": ["The bands have a gap of 1.40 eV, against a gap of 1.41 eV without spin–orbit coupling.", "Within 0.3 eV of their top, the valence bands have maxima at Γ (one valley), at a point near k = (0.56, 0, 0) (4 valleys, with one spin, 0.05 eV lower), at a point near k = (0.57, 0, 0.01) (4 valleys, with one spin, 0.07 eV lower), at Γ (one valley, 0.22 eV lower) and further off at other points. Here k is in the reciprocal axes of the conventional cell. Valleys with a barrier of under 15 meV between them count as one. Where the coupling parts the spins, a valley that is named for a point may lie beside it.", "At 900 K and light doping, the undoped crystal's own electrons and holes shrink the second set's values, which then hang on the gap.", "The undoped values hang on the gap, and the coefficient above all on the assumption that electrons and holes have the same relaxation time. At 900 K they hold only for a perfect crystal, since a real one's defects can outnumber so few carriers. At 900 K the coefficient can be tens of μV/K off, since the sums count no state over 18 kT from the Fermi level. At 300 and 600 K the gap is too wide for the sums to give them.", "The highest power factor is sought among the dopings of 10¹⁷ to 10²¹ per cm³ that give the coefficient the carriers' own sign, and leave the Fermi level within 0.5 eV of the gap. At 600 and 900 K it is still rising at one of those limits."], "on_the_method": {"known_error": "In our only tests with gaps over 1 eV in r²SCAN, on three oxides and TiCoSb, whose gaps reach 2.2 eV, it fell short of all 14 measured coefficients, typically by a third."}}, "run_times": {"this_property": ["r²SCAN+SOC single point with band energies, 3 runs (8 atoms, 4×4×4 k-mesh): from 15 s (bands at 39 k-points) to 30 s (bands at 155 k-points) on 16 vCPUs (AMD EPYC), summing to 72 s.", "BoltzTraP2, band interpolation and Boltzmann transport (8 atoms, 12 bands, 301 irreducible k-points): 5 s on 4 vCPUs (AMD EPYC).", "BoltzTraP2, band interpolation and search for valleys (8 atoms, 12 bands, 301 irreducible k-points): 3 s on 4 vCPUs (AMD EPYC).", "Together these used 20 vCPU-minutes."]}}